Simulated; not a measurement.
{"formula": "Tl2CeAg2Te4", "space_group": "C2/m", "property": "Bader charges", "method": {"name": "r²SCAN+rVV10, with Bader's analysis of the density", "program": "our DFT code", "known_error": "In our tests on over 100 crystals, our DFT code's and VASP's mean charges of an element differed by 0.01 e in the median, and by about 0.3 e at most, in perchlorates, where our DFT code's match a calculation with all the electrons."}, "notes": ["Sites are numbered by element in the order of the structure's list, and are given only where an element's atoms differ by 0.05 e or more.", "A Bader charge is not an oxidation state: in a salt it's usually smaller, and in an alloy it also counts how the atoms share the space.", "Our own script averages the atoms' charges, and gives any maximum of the density on a bond between two like atoms of a non-metal or metalloid to those atoms.", "The values leave out spin–orbit coupling.", "The remaining notes are on the crystal's structure and ground state.", "r²SCAN leaves the 4f electron of trivalent Ce at the Fermi level, which can make an insulator a metal. A partly filled 4f shell has several states in r²SCAN, and a calculation can end in one that is up to 0.1 eV per atom above the lowest.", "The ground state's two gaps alone don't show whether spin–orbit coupling has inverted the bands.", "r²SCAN+rVV10 puts Cu's and Ag's filled d levels too high, so such a compound's gap is typically 0.6 to 1.1 eV too narrow, and can close."], "caution": "The crystal's structure or ground state is in some doubt; see the notes after the results.", "values": {"mean_charges_e": {"Tl": 0.5, "Ag": 0.09, "Ce": 1.67, "Te": -0.71}, "charges_of_unlike_sites_e": {"Te1": -0.63, "Te2": -0.79}, "mean_basin_volumes_Å3": {"Tl": 29.6, "Ag": 21.2, "Ce": 21.2, "Te": 37.4}}, "structure": {"cell": {"a": 15.523, "b": 4.468, "c": 9.984, "beta": 128.14}, "sites": [["Tl", "4i", 0.3704, 0, 0.3001], ["Ag", "4i", 0.31, 0, 0.6252], ["Ce", "2a", 0, 0, 0], ["Te", "4i", 0.0743, 0, 0.3677], ["Te", "4i", 0.3383, 0, 0.9319]], "relaxed_in": "r²SCAN+rVV10", "starting_structure": "a calculated one, made by putting other elements into a structure from the Materials Project or the Crystallography Open Database and relaxing it with the learned potential PET-OMat"}, "ground_state": {"method": "r²SCAN+rVV10", "program": "our DFT code", "energy_above_hull_meV_per_atom": 2, "magnetic_order": "none"}, "notes_on_the_results": {"notes": ["The remaining notes are on the crystal's structure and ground state.", "Its Ce comes out tetravalent, with no moment, which is doubtful in a compound without N, O, F or Cl: in our tests Ce was trivalent in all 30 such compounds that had a gap and a measured structure, though most of their formulas ask for that. So the real crystal, if it exists, may have moments on Ce, and then a narrower gap or none, whatever the method's usual error."]}, "run_times": {"this_property": ["Our DFT code, r²SCAN+rVV10 single point with Bader charges (9 atoms, 135 k-points): 1.7 min on 4 vCPUs (Intel Xeon)."]}}